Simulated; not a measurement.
{"formula": "La3MnNi8", "space_group": "R3m", "property": "magnetocrystalline anisotropy and orbital moments", "method": {"name": "r²SCAN with spin–orbit coupling, in the projected form, by second variation, summed by tetrahedra", "program": "dft", "known_error": "On 20 ferromagnetic metals in our tests, given their measured structures and orders, it had the measured easy direction for 16 and the anisotropy constant within a factor of two for 10, but another order can reverse its sign. r²SCAN has no unique form for spins that can tilt. On 60 random magnets with small cells, in the DFT code but with smearing, older PAW data and coarser k-meshes, the spin–orbit part in its multicollinear form, which we trust less, differed from the projected form's by a median of 21%, and had the other sign for 6. In the projected form, second variation came within 10% of self-consistent runs for 56 of the 58 of those that had both."}, "notes": ["The anisotropy is for 0 K, and includes the dipolar energy. We haven't tested the orbital moments against measurements.", "An element's sites are numbered as they come in the structure.", "The remaining notes are on the crystal's structure and ground state.", "r²SCAN can give a metal moments that are too large, or that the real one lacks, and can choose the wrong order."], "caution": "Some of these results are doubtful; see the notes after them.", "structure": {"cell": {"a": 5.043, "c": 25.009}, "sites": [["La", "3a", 0, 0, 0], ["La", "3a", 0, 0, 0.1275], ["La", "3a", 0, 0, 0.5121], ["Mn", "3a", 0, 0, 0.6337], ["Ni", "3a", 0, 0, 0.3161], ["Ni", "3a", 0, 0, 0.8173], ["Ni", "9b", 0.1672, 0.8328, 0.9036], ["Ni", "9b", 0.1693, 0.8307, 0.3971]], "relaxed_in": "r²SCAN", "starting_structure": "a calculated one from the Alexandria database"}, "values": {"anisotropy_constant_MJ_per_m3": -0.064, "anisotropy_energy_meV_per_magnetic_atom": -0.073, "easy_plane_at_right_angles_to": "c", "direction_is_clear_of_the_k_point_error": false, "spin_magnetisation_T": 0.33, "orbital_moments_μB": {"spins along c": {"La1": -0.005, "La2": -0.004, "La3": -0.003, "Mn": 0.008, "Ni1": 0.024, "Ni2": 0.006, "Ni3": 0.015, "Ni4": 0.008}, "spins along a": {"La1": -0.005, "La2": -0.003, "La3": -0.005, "Mn": 0.009, "Ni1": 0.022, "Ni2": 0.005, "Ni3": 0.014, "Ni4": 0.01}}}, "ground_state": {"method": "r²SCAN", "program": "dft", "energy_above_hull_meV_per_atom": 46, "magnetic_order": "ferromagnetic"}, "notes_on_the_results": {"notes": ["Spin–orbit coupling is added to the collinear state by second variation. In r²SCAN the spin moments within atomic spheres are La1 −0.05, La2 −0.05, La3 −0.05, Mn 4.19, Ni1 0.33, Ni2 0.07, Ni3 0.23, Ni4 0.14 μB. The magnetic atoms are taken to be those of Mn.", "The spins come out lying in the plane at right angles to c. Along c they cost 0.073 meV per magnetic atom more, so K = −0.064 MJ/m³, to within about 0.039 from the k-points and how they are summed. K is too near its error, so which direction is easier isn't settled.", "In meV per magnetic atom, the energy along a less that along c is made of −0.008 from spin–orbit coupling in second variation with smearing, −0.026 from removing the smearing and −0.040 from the dipolar fields between the atoms (without a sample's shape). Half the change in each element's spin–orbit energy is La +0.003, Mn +0.014, Ni −0.023. That splits what two elements cause together equally between them, and would add up to the first part if second order were exact. The shares leave out what removing the smearing adds, so they are at best a rough guide to which element causes the anisotropy.", "Orbital moments are means over a site's atoms, projected on orthogonalised (Löwdin) atomic orbitals, in second variation, and positive where parallel to the atom's spin.", "The anisotropy field 2|K|/M would be 0.49 T, but no field, magnetic hardness or energy product is given as a value, since K's sign isn't settled.", "The dipolar part is summed over the spin density of the run without spin–orbit coupling. It leaves out each atom's field on itself, taking an atom to be all the points that lie nearest to it.", "In its projected form, r²SCAN sees the spin density only along the direction that is being tested, so a tilt of the spins away from that direction has no exchange field.", "The finest k-mesh has 2,048 points. The directions' energies are summed on it by tetrahedra, which have no smearing but converge more slowly with the k-mesh. The density, the spin and orbital moments and the elements' shares have a Gaussian smearing of 0.1 eV. The PAW data and the cutoff, of 528 eV, are the defaults of the DFT code."]}, "run_times": {"this_property": ["r²SCAN single point (12 atoms, 256 k-points, spin-polarised): 40 s on 4 vCPUs (Intel Xeon).", "NumPy and SciPy, dipolar sum over the spin density: 5 s on 4 vCPUs (Intel Xeon).", "r²SCAN single point with force-theorem magnetic anisotropy, continued from the converged state (12 atoms, 256 k-points, 2,048-point k-mesh for the non-self-consistent bands, spin-polarised): 7.3 min on 4 vCPUs (Intel Xeon).", "Together these used 32 vCPU-minutes."]}}